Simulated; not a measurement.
{"formula": "CaY3Ga2", "space_group": "Pmc2_1", "property": "magnetic ground state among collinear orders", "method": {"name": "r²SCAN", "program": "dft", "known_error": "On metals with no moment on V to Ni or in an f shell in our tests, it told rightly whether a magnet has a net moment or is an antiferromagnet in 4 of 7, gave moments to 7 of 18 that have no magnetic order, and made weak magnets' moments several times too large. Its competing phases and elements may have used any of our builds. Put on one zero, their energies agreed within 0.13 meV per atom in nine of ten, but about one magnetic run in fifty ended in another state."}, "notes": ["The moments are spins alone, and a site's is that within a sphere whose radius is about 0.4 of its atom's shortest bond.", "A label such as Y1 counts that element's sites, in the structure's order."], "caution": "Some of these results are doubtful; see the notes after them.", "values": {"magnetic_order": "antiferromagnetic", "kind_of_order_is_decided_in_this_method": false, "net_moment_μB_per_formula_unit": 0.0, "site_moments_μB": {"Y1": [0.13, -0.13, 0.02, -0.02], "Y3": [0.22, -0.22, 0.19, -0.19], "Ga2": [0.03, -0.03, 0.0]}, "list_of_orders": [{"order": "spins opposed in none of the Y3–Y3 pairs at 3.45 Å and all at 9.08 Å", "energy_meV_per_magnetic_atom": -2.9}, {"order": "the ground state's order (spins opposed in half of the Y3–Y3 pairs at 3.45 Å and all at 9.08 Å)", "energy_meV_per_magnetic_atom": -2.3}, {"order": "parallel spins", "energy_meV_per_magnetic_atom": 0}, {"order": "spins opposed in half of the Y3–Y3 pairs at 3.45 Å and none at 9.08 Å", "energy_meV_per_magnetic_atom": 3.1}]}, "structure": {"cell": {"a": 5.09, "b": 9.077, "c": 6.771}, "sites": [["Ca", "2a", 0, 0.0441, 0], ["Y", "2a", 0, 0.3258, 0.3178], ["Y", "2b", 0.5, 0.1683, 0.7065], ["Y", "2b", 0.5, 0.4638, 0.0251], ["Ga", "2a", 0, 0.347, 0.7732], ["Ga", "2b", 0.5, 0.1618, 0.2541]], "relaxed_in": "r²SCAN", "starting_structure": "a calculated one from the Alexandria database"}, "ground_state": {"method": "r²SCAN", "program": "dft", "energy_above_hull_meV_per_atom": 64}, "notes_on_the_results": {"notes": ["By their coarse meshes of k-points, the list's energies can be several meV off.", "The magnetic order is undecided, since the lowest states are too close to rank with confidence. One of them has a net moment of 0.7 μB per formula unit, and the values are for another. Spins are opposed in half of the Y3–Y3 pairs at 3.45 Å and in none of the Y1–Y3 pairs at 3.46 Å. The spins form (011) layers 2.3 to 3.1 Å apart, two up and two down. DFT often gives a metal weak moments that the real one lacks, so this one's may not be real.", "This is the lowest state found from 13 collinear starts. The list's distances and energies, per magnetic atom, are from rougher runs with fewer k-points, on the structure relaxed from parallel spins. With the two compared states relaxed and with the full k-points, this state lies 2.2 meV per magnetic atom below parallel spins. The order that is lowest in the list has no final run to set against this one, so the pattern of the opposed spins is in doubt. The list leaves out the state without moments, which lies at +10.1. The atoms that count as magnetic here are half of the Y.", "In its magnetic order, a distortion strains the crystal by up to 0.2% and shifts atoms by up to 0.03 Å, which is averaged out in the structure that is given."]}}